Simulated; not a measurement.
{"formula": "K2CdAu4S4", "space_group": "Ibam", "property": "Mössbauer parameters", "of": {"nucleus": "197Au"}, "method": {"name": "r²SCAN", "program": "dft", "known_error": "Those of linear gold(I) were 11 to 38% too small, and those of square-planar gold(III) up to 1.9 mm/s off, most of all where the measured one is near zero."}, "notes": ["Spin–orbit coupling is left out, which can move the gradients at and beside Au. In our tests it moved some heavy elements' by next to nothing, and Bi's in Bi₂Se₃ by over half.", "The line was fitted to shifts from −1.47 to +2.45 mm/s, so one outside that range may be further off.", "The remaining notes are on the crystal's structure and ground state.", "The gap in r²SCAN is typically 20 to 30% too narrow, by our tests.", "With spin–orbit coupling a gap in r²SCAN is usually too narrow, so it needn't be nearer the real one than the gap without."], "caution": "The crystal's structure or ground state is in some doubt; see the notes after the results.", "values": {"sites": {"Au1": {"isomer_shift_mm_per_s": null, "quadrupole_splitting_mm_per_s": -5.56, "Vzz_1e21_V_per_m2": -52.4, "asymmetry": 0.06, "Vzz_axis": "towards a neighbouring S"}, "Au2": {"isomer_shift_mm_per_s": null, "quadrupole_splitting_mm_per_s": -5.67, "Vzz_1e21_V_per_m2": -53.4, "asymmetry": 0.04, "Vzz_axis": "towards a neighbouring S"}}}, "structure": {"cell": {"a": 7.027, "b": 10.628, "c": 14.737}, "sites": [["K", "8j", 0.1632, 0.152, 0], ["Cd", "4a", 0, 0, 0.25], ["Au", "8e", 0.25, 0.25, 0.25], ["Au", "8i", 0, 0.5, 0.1363], ["S", "16k", 0.2177, 0.1117, 0.3703]], "relaxed_in": "r²SCAN", "starting_structure": "a measured one from the Crystallography Open Database"}, "ground_state": {"method": "r²SCAN", "program": "dft", "energy_above_hull_meV_per_atom": 0, "magnetic_order": "none"}, "notes_on_the_results": {"notes": ["The parameters are for atoms at rest. Velocities are for the γ ray of 77.3 keV. The splitting has the sign of eQVzz, for the ground level's tabulated quadrupole moment Q of +547 mb (Stone, IAEA, INDC(NDS)-0833, 2021). A site's number counts its element's sites in the structure's order.", "At Au1 the isomer shift comes out as +2.56 mm/s.", "At Au2 the isomer shift comes out as +2.82 mm/s.", "By Löwdin's projections in the DFT code, Au1's d orbitals hold 9.69 electrons, and dxy + dx²−y² − (dxz + dyz)/2 − dz² is +0.24, with z along the axis of Vzz; Au2's d orbitals hold 9.69 electrons, and dxy + dx²−y² − (dxz + dyz)/2 − dz² is +0.25, with z along the axis of Vzz. These counts move charge from anions to cations, so they compare only between sites with like neighbours, and to about 0.03 electron. A positive imbalance makes Vzz more positive, but uneven p orbitals, which aren't counted, often outweigh it.", "The isomer shift is against a source in Pt, from the density at the nucleus by a straight line that is fitted to the measured shifts of 12 sites. It misses those by nearly a fifth of their range, so the shift isn't given as a value.", "The remaining notes are on the crystal's structure and ground state.", "The ground state's band edges weren't searched for again with spin–orbit coupling, so its gap with that may be too wide."]}, "run_times": {"this_property": ["r²SCAN single point with electric field gradients (22 atoms, 72 k-points): 72 s on 4 vCPUs (Intel Xeon).", "r²SCAN single point (22 atoms, 72 k-points): 44 s on 4 vCPUs (AMD EPYC).", "Together these used 7.7 vCPU-minutes."]}}